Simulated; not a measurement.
{"formula": "BiInF6", "space_group": "R-3", "property": "dielectric response", "method": {"name": "r²SCAN perturbation theory, at 0 K", "program": "dft", "known_error": "In our tests of r²SCAN on salts of Pb or Bi, without spin–orbit coupling, the static permittivity was typically 17% from the measured one and up to 68% (12 crystals), and no electronic permittivity under 10 was compared with a measurement."}, "notes": ["The indices and the reflectance, at normal incidence, hold well below the gap and above the vibrations, and the polarisability is by Clausius and Mossotti's relation. A single permittivity is a mean over directions, and the single index and the reflectance follow from the mean electronic permittivity. The principal indices are listed lowest first, and the birefringence is their spread.", "Tensors have x along a and y in the plane of a and b, and a Born tensor is that of the atom at its site's listed position, with a row for each direction of the field.", "The listed frequencies are harmonic, at Γ and transverse, with each degenerate set given once. Stability away from Γ wasn't calculated.", "The remaining notes are on the crystal's structure and ground state.", "Without spin–orbit coupling, the gap in r²SCAN of a compound of Pb, Bi or Po can be far wider than the real one, as it is in PbTe and Bi₂Te₃.", "With spin–orbit coupling a gap in r²SCAN is usually too narrow, so it needn't be nearer the real one than the gap without."], "structure": {"cell": {"a": 5.523, "c": 15.387}, "sites": [["Bi", "3a", 0, 0, 0], ["In", "3b", 0, 0, 0.5], ["F", "18f", 0.0174, 0.3759, 0.2464]], "relaxed_in": "r²SCAN", "starting_structure": "a calculated one from the Alexandria database"}, "values": {"static_permittivity": 8.36, "electronic_permittivity": 2.49, "ionic_permittivity": 5.87, "refractive_index": 1.58, "principal_refractive_indices": [1.568, 1.568, 1.599], "birefringence": 0.031, "reflectance_below_the_gap": 0.05, "electronic_polarisability_Å3_per_formula_unit": 10.7, "static_permittivity_tensor": [[7.99, 0, 0], [0, 7.99, 0], [0, 0, 9.1]], "electronic_permittivity_tensor": [[2.46, 0, 0], [0, 2.46, 0], [0, 0, 2.56]], "born_charges_e": [{"site": "Bi", "mean": 4.15, "tensor": [[4.05, -0.32, 0], [0.32, 4.05, 0], [0, 0, 4.33]]}, {"site": "In", "mean": 3.52, "tensor": [[3.39, 0.52, 0], [-0.52, 3.39, 0], [0, 0, 3.77]]}, {"site": "F", "mean": -1.28, "tensor": [[-1.62, -0.42, 0.86], [-0.35, -0.86, 0.39], [0.84, 0.36, -1.35]]}], "infrared_active_frequencies_cm-1": [88, 96, 124, 151, 230, 235, 401, 410], "permittivity_that_each_adds": [1.05, 0.33, 0.78, 1.1, 0.24, 0.96, 0.9, 0.51], "other_optical_frequencies_cm-1": [99, 193, 215, 241, 406, 553], "highest_polar_longitudinal_frequency_cm-1": 541}, "ground_state": {"method": "r²SCAN", "program": "dft", "energy_above_hull_meV_per_atom": 52, "magnetic_order": "none"}, "notes_on_the_results": {"notes": ["Of the 5.87 that the ions add to the mean permittivity, 1.10 comes from the vibration at 151 cm⁻¹ (kinetic energy 77% F and 22% In), 1.05 from that at 88 cm⁻¹ (82% F and 15% Bi) and 0.96 from that at 235 cm⁻¹ (60% F, 24% In and 16% Bi). The polar vibrations' mean frequency, weighted by what each adds and taken over inverse squares, is 140 cm⁻¹.", "The lowest optical vibration's kinetic energy is 82% F and 15% Bi, and the highest one's 100% F.", "The structure's symmetry forbids piezoelectricity."]}, "run_times": {"this_property": ["r²SCAN DFPT Γ-point phonons, permittivity and Born charges with their ground state (8 atoms, 4×4×4 k-mesh, further k-points of its own for the field's response): 15 s on 16 vCPUs (AMD EPYC)."]}}